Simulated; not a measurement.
{"formula": "Cs2CaGeBr6", "space_group": "Fm-3m", "property": "Bader charges", "method": {"name": "r²SCAN+rVV10, with Bader's analysis of the density", "program": "our DFT code", "known_error": "In our tests on over 100 crystals, our DFT code's and VASP's mean charges of an element differed by 0.01 e in the median, and by about 0.3 e at most, in perchlorates, where our DFT code's match a calculation with all the electrons."}, "notes": ["A Bader charge is not an oxidation state: in a salt it's usually smaller, and in an alloy it also counts how the atoms share the space.", "Our own script averages the atoms' charges, and gives any maximum of the density on a bond between two like atoms of a non-metal or metalloid to those atoms.", "The remaining notes are on the crystal's structure and ground state.", "The gap of a halide in r²SCAN+rVV10 is typically 25 to 35% too narrow, by our tests."], "structure": {"cell": {"a": 11.189}, "sites": [["Cs", "8c", 0.25, 0.25, 0.25], ["Ca", "4a", 0, 0, 0], ["Ge", "4b", 0.5, 0.5, 0.5], ["Br", "24e", 0.2532, 0, 0]], "relaxed_in": "r²SCAN+rVV10", "starting_structure": "a calculated one from the Alexandria database"}, "values": {"mean_charges_e": {"Cs": 0.87, "Ca": 1.54, "Ge": 1.06, "Br": -0.72}, "mean_basin_volumes_Å3": {"Cs": 40.6, "Ca": 13.3, "Ge": 16.7, "Br": 39.8}}, "ground_state": {"method": "r²SCAN+rVV10", "program": "our DFT code", "energy_above_hull_meV_per_atom": 28, "magnetic_order": "none"}, "run_times": {"this_property": ["Our DFT code, r²SCAN+rVV10 single point with Bader charges (10 atoms, 5×5×5 k-mesh): 25 s on 4 vCPUs (Intel Xeon)."]}}